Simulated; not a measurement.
{"property": "cleavage", "host": "IrSi", "host_structure": "MnP-type", "plane": "(0 0 1)", "series": ["The cleavage of MnP-type IrSi", "The cleavage of MnP-type crystals on (0 0 1)"], "definition": "The work of separation is the energy to part the crystal at a cut, per unit area, and so is the sum of the two new faces' energies. The rigid one moves the two sides apart with no atom relaxed, and the traction is its slope with the opening. The cut is the one with the lowest relaxed work that was found in the plane's own cell, and the lowest work also counts any wider cell that was searched. Griffith's toughness is the stress intensity at which a sharp mode-I crack on this plane releases the lowest work, by anisotropic elasticity in plane strain. It is given as a range over the directions of the crack's front. It leaves out lattice trapping and plastic flow, so a ductile metal's real toughness is far higher. The z axis is the plane's normal, so a slab's upper face is (0 0 1).", "method": "r²SCAN in VASP 6.6.1 (a patched build), on 24 atoms that are 18.8 Å thick, in a cell of 3.25 × 5.54 Å, with about 12.5 Å of vacuum once they're apart. The learned potential PET-MAD ranked 6 cuts of the plane's own cell, and searched the lowest for other forms, in 102 relaxations from shakes and bursts of heat. It searched 3 doubled cells likewise, for reconstructions and stepped cuts, in 998 more. r²SCAN then relaxed the starts that are listed, and every value and structure here is DFT's. No atom was added or removed, and a reconstruction of a longer period would be missed. Proposed forms in which a layer peels off were left out, since in a metastable crystal they begin another phase. So were clean faces on which the search's heat or hard shakes had put an atom on another element's site, or sunk one metal below another, which takes diffusion. The slab's middle, with 6 of its atoms, was held as in the crystal. The rest was relaxed on 24 k-points, and the energy is on 72 k-points, with Methfessel–Paxton smearing of 0.2 eV and, where its faces differ, a dipole correction. A relaxation had that only if the slab has a gap and its two vacuum levels differ by over 1 eV. The closed cell has the same points in the plane, and its cut was opened by lengthening its third vector, with fewer points along that as it opens, which can move the curve's tail by up to 3% of the work. All values are from plane waves to 600 eV and the PAW datasets Ir_sv_GW and Si. Stresses were corrected for the basis's Pulay stress. Moments, parallel on each face, were tried on any d elements among the atoms that lose bonds. A magnetic state is given if it's over 4 meV lower, so where moments are just setting in, a traction can be too high by a few per cent of the peak. PBEsol, RPBE and r²SCAN+rVV10 repeated the key energies, and the traction at r²SCAN's peak, as single points on its structures, strained to their own lattices, but for r²SCAN+rVV10, which is on r²SCAN's. The other functionals had the starting moments of r²SCAN's magnetic states, and tried no others. Bader's charges are from critic2. Neighbours are listed out to 2.93 Å, or to 1.22 times the nearest one's distance if that is more, and gaps are those on the k-mesh. There is no spin–orbit coupling, zero-point motion or temperature.", "known_errors": "The main method missed its check against published measurements, most of them taken from abstracts or at second hand: Griffith's toughness was off by 64% (1.3 MPa√m) at the median of 12 measured planes of metallic crystals, and too low in 9, as plastic flow adds to the real one, and the order was right in 60% of the pairs whose measurements differ by over 30%. The plane of lowest toughness was one that is seen to cleave most readily in 36 of 47 crystals. In a sample of planes, a finer k-mesh or a thicker slab moved the work by under 1%, but by 3% where a face reconstructs deeply. Single points in a second code, our DFT code, on the same structures gave most works within 2%, and all within about 4%. With dispersion a slab still attracts its images: twice the vacuum raised such functionals' works by up to 0.013 J/m², which is 3% of a layered crystal's. A harder search of the wider cells was then added wherever a wider form competes, except in metallic elements, but such a plane may have a still lower one. The traction is that of the cut of the lowest rigid work, and on the learned potential another cut's peak is over 10% lower in 4% of planes.", "doubts": ["Some of these results are doubtful; see the notes after them."], "rigid_work_of_separation_J_per_m2": {"r2SCAN": 5.22, "PBEsol": 5.36, "RPBE": 4.34, "r2SCAN+rVV10": 5.85}, "relaxed_work_of_separation_J_per_m2": {"r2SCAN": 4.79, "PBEsol": 4.97, "RPBE": 3.96, "r2SCAN+rVV10": 5.41}, "relaxed_work_of_separation_in_a_wider_cell_J_per_m2": {"r2SCAN": 4.31, "PBEsol": 4.57, "RPBE": 3.55, "r2SCAN+rVV10": 4.94}, "agreement_on_the_lowest_work": "The methods span 1.39 J/m², or 32% of their mean size.", "peak_traction_GPa": {"r2SCAN": 36.2, "PBEsol": 36.6, "RPBE": 31.8, "r2SCAN+rVV10": 37.6}, "agreement_on_the_traction": "The methods span 5.8 GPa, or 16% of their mean size.", "opening_at_the_peak_r2SCAN_ang": 0.52, "Griffith_toughness_r2SCAN_MPa_sqrt_m": [1.07, 1.21], "stiffness_along_the_normal_r2SCAN_GPa": 409, "cut": {"bonds_broken_in_the_cell": "2 Ir–Si of 2.44 Å, 2 Ir–Si of 2.45 Å, 2 Si–Si of 2.70 Å", "outermost_atoms": "1 Si on both faces", "gap_between_its_atomic_planes_ang": 0.79, "bonds_broken_per_nm2": 33.3, "rigid_work_per_broken_bond_r2SCAN_eV": 0.98}, "perfect_crystal_r2SCAN": {"space_group": "Pnma (62)", "conventional_cell_to_which_the_indices_refer": {"a_ang": 5.541, "b_ang": 3.25, "c_ang": 6.27}, "atoms": [{"element": "Si", "neighbours_ang": "2 Ir at 2.403, 2 Ir at 2.450, 2 Ir at 2.554, 2 Si at 2.704", "bader_charge_e": 1.31}, {"element": "Ir", "neighbours_ang": "2 Si at 2.403, 2 Si at 2.450, 2 Si at 2.554, 2 Ir at 2.826", "bader_charge_e": -1.31}]}, "rigid_opening_r2SCAN": {"columns": ["opening_ang", "energy_J_per_m2", "traction_GPa", "largest_moment_muB"], "rows": ["0 | 0.0 | 0.16 | –", "0.15 | 0.176 | 21.1 | –", "0.3 | 0.584 | 31.8 | –", "0.45 | 1.1 | 35.9 | –", "0.52 | 1.353 | 36.2 | –", "0.6 | 1.642 | 35.8 | –", "0.8 | 2.33 | 32.5 | –", "1.05 | 3.069 | 26.5 | –", "1.4 | 3.853 | 18.4 | –", "1.9 | 4.541 | 9.66 | –", "2.6 | 4.967 | 3.51 | –", "3.6 | 5.158 | 0.91 | 0.13", "apart | 5.225 | – | 0.13"]}, "starts_on_the_coarser_mesh_r2SCAN": [{"start": "the rigid cut", "work_J_per_m2": 4.79, "ended": "as the one given"}, {"start": "the rigid cut", "cut": {"bonds_broken_in_the_cell": "4 Ir–Si of 2.40 Å, 4 Ir–Si of 2.55 Å, 2 Si–Si of 2.70 Å", "outermost_atoms": "1 Si on both faces", "shape": "the sides interlock by 0.79 Å"}, "work_J_per_m2": 6.91}, {"start": "the rigid cut", "cut": {"bonds_broken_in_the_cell": "2 Ir–Si of 2.44 Å, 4 Ir–Si of 2.55 Å, 2 Ir–Ir of 2.83 Å", "outermost_atoms": "1 Ir on both faces", "shape": "the sides interlock by 0.56 Å"}, "work_J_per_m2": 5.26}, {"start": "the potential's lowest", "work_J_per_m2": 4.79}, {"start": "a shake of the best", "work_J_per_m2": 4.79}, {"start": "the potential's lowest", "cells": 2, "work_J_per_m2": 4.54}, {"start": "the potential's lowest", "cells": 2, "work_J_per_m2": 4.77}, {"start": "the potential's lowest", "cells": 2, "cut": "another, which is stepped", "work_J_per_m2": 4.31, "ended": "as the one given"}], "relaxed_slab_r2SCAN": {"work_function_eV": 4.89, "outermost_atoms_of_either_face": [{"element": "Si", "depth_ang": 0.0, "moved_outwards_ang": -0.2, "moved_sideways_ang": 0.2, "neighbours_ang": "4 Ir at 2.394", "bader_charge_e": 1.0}, {"element": "Ir", "depth_ang": 0.8, "moved_outwards_ang": -0.1, "moved_sideways_ang": 0.02, "neighbours_ang": "2 Si at 2.371, 1 Si at 2.382, 2 Si at 2.398, 1 Ir at 2.759, 1 Ir at 2.850", "bader_charge_e": -1.54}, {"element": "Ir", "depth_ang": 1.23, "moved_outwards_ang": 0.02, "moved_sideways_ang": 0.03, "neighbours_ang": "2 Si at 2.390, 1 Si at 2.456, 2 Si at 2.536, 1 Ir at 2.759, 1 Ir at 2.850", "bader_charge_e": -1.02}, {"element": "Si", "depth_ang": 2.19, "moved_outwards_ang": -0.04, "moved_sideways_ang": 0.03, "neighbours_ang": "2 Ir at 2.371, 1 Ir at 2.407, 1 Ir at 2.433, 2 Ir at 2.536, 2 Si at 2.741", "bader_charge_e": 1.42}], "structure": {"cell_ang": [[3.25, 0.0, 0.0], [0.0, 5.541, 0.0], [0.0, 0.0, 30.5]], "atoms_ang": ["Si -2.438 1.561 6.447", "Ir -0.813 -0.011 7.246", "Ir -0.813 2.806 7.680", "Si -2.438 4.503 8.634", "Si -0.813 1.037 9.385", "Ir -2.438 2.755 10.288", "Ir -2.438 5.536 10.836", "Si -0.813 3.778 11.738", "Si -2.438 1.758 12.540", "Ir -0.813 0.008 13.413", "Ir -0.813 2.779 13.972", "Si -2.438 4.535 14.864", "Si -0.813 1.006 15.656", "Ir -2.438 2.762 16.548", "Ir -2.438 5.533 17.107", "Si -0.813 3.783 17.980", "Si -2.438 1.763 18.782", "Ir -0.813 0.005 19.684", "Ir -0.813 2.786 20.232", "Si -2.438 4.504 21.135", "Si -0.813 1.038 21.886", "Ir -2.438 2.735 22.840", "Ir -2.438 5.552 23.274", "Si -0.813 3.980 24.073"]}}, "slab_in_the_wider_cell_r2SCAN": {"cell": "5.54 × 6.50 Å", "sort": "a stepped cut, which shares the atoms otherwise between the sides", "work_function_eV": 4.74, "outermost_atoms_of_either_face": [{"element": "Si", "depth_ang": 0.0, "neighbours_ang": "2 Ir at 2.406, 2 Ir at 2.453, 1 Si at 2.518", "bader_charge_e": 0.92}, {"element": "Si", "depth_ang": 0.29, "neighbours_ang": "2 Ir at 2.356, 2 Ir at 2.417", "bader_charge_e": 1.0}, {"element": "Ir", "depth_ang": 0.98, "neighbours_ang": "1 Si at 2.354, 1 Si at 2.386, 1 Si at 2.407, 1 Si at 2.417, 1 Si at 2.453, 1 Ir at 2.798, 1 Ir at 2.814", "bader_charge_e": -1.46}, {"element": "Ir", "depth_ang": 1.42, "neighbours_ang": "1 Si at 2.356, 1 Si at 2.406, 1 Si at 2.467, 1 Si at 2.487, 1 Si at 2.549, 1 Ir at 2.798, 1 Ir at 2.814", "bader_charge_e": -1.1}, {"element": "Si", "depth_ang": 2.2, "neighbours_ang": "2 Ir at 2.355, 1 Ir at 2.445, 2 Ir at 2.487, 1 Ir at 2.574, 2 Si at 2.884", "bader_charge_e": 1.54}], "structure": {"cell_ang": [[0.0, 5.541, 0.0], [-6.501, 0.0, 0.0], [0.0, 0.0, 32.1]], "atoms_ang": ["Ir -0.814 2.783 11.586", "Ir 2.440 2.750 11.662", "Si -4.063 4.277 7.060", "Si 0.796 4.523 12.531", "Si -0.812 1.076 7.348", "Si 2.439 0.991 13.343", "Ir -2.451 2.711 8.042", "Ir 0.827 2.711 8.043", "Ir -2.544 5.489 8.479", "Ir 0.920 5.489 8.479", "Si -0.812 3.884 9.259", "Si 2.438 3.723 9.516", "Si -2.449 1.705 10.206", "Si 0.824 1.706 10.208", "Ir -0.812 0.012 11.045", "Ir 2.438 -0.020 11.103", "Ir -0.812 2.778 17.899", "Ir 2.439 2.778 17.899", "Si -2.420 4.524 12.531", "Si 0.814 4.516 18.795", "Si -0.812 1.023 13.309", "Si 2.422 1.015 19.573", "Ir -2.437 2.761 14.205", "Ir 0.813 2.761 14.205", "Ir -2.437 5.532 14.764", "Ir 0.813 5.532 14.764", "Si -0.812 3.775 15.656", "Si 2.439 3.775 15.656", "Si -2.437 1.764 16.448", "Si 0.813 1.764 16.448", "Ir -0.812 0.007 17.340", "Ir 2.439 0.007 17.340", "Ir -0.825 2.829 24.061", "Ir 2.453 2.829 24.062", "Si -2.437 4.548 18.760", "Si 0.814 4.463 24.756", "Si -0.795 1.016 19.573", "Si 4.064 1.262 25.044", "Ir -2.438 2.789 20.442", "Ir 0.815 2.756 20.518", "Ir -2.437 5.560 21.001", "Ir 0.814 5.527 21.059", "Si -0.822 3.833 21.896", "Si 2.450 3.834 21.898", "Si -2.437 1.816 22.588", "Si 0.814 1.655 22.845", "Ir -0.918 0.050 23.624", "Ir 2.545 0.050 23.625"]}}, "notes_on_the_results": {"doubts": ["From either of two starts, a single point for PBEsol's value kept under half the moments of the state that it repeats, so it may be another magnetic state's.", "From either of two starts, a single point for RPBE's value kept under half the moments of the state that it repeats, so it may be another magnetic state's.", "r²SCAN gave the host's atoms at the faces moments of up to 0.13 μB, though the crystal isn't a magnet. It tends to overstate metals' magnetism."]}, "run_times": ["r²SCAN relaxation of the crystal, in VASP (8 atoms): 1,278 s on 32 vCPUs (AMD EPYC).", "a search of cuts and their faces on the learned potential PET-MAD (24 atoms): 380 s on 16 vCPUs (Intel Xeon).", "r²SCAN relaxation of a slab, in VASP, 9 runs (24 to 48 atoms): 617 to 2,985 s each on 32 vCPUs (AMD EPYC, Intel Xeon).", "r²SCAN trial of moments, in VASP, 4 runs (24 to 48 atoms): 668 to 2,833 s each on 32 vCPUs (AMD EPYC, Intel Xeon).", "r²SCAN relaxation of a slab, from a shake, in VASP (24 atoms): 896 s on 32 vCPUs (Intel Xeon).", "r²SCAN single point of a slab, in VASP, 7 runs (24 to 48 atoms): 166 to 1,667 s each on 32 vCPUs (AMD EPYC, Intel Xeon).", "r²SCAN single point of the closed cell, in VASP (24 atoms): 374 s on 32 vCPUs (AMD EPYC).", "r²SCAN single point of a partly opened cut, in VASP, 11 runs (24 atoms): 429 to 2,394 s each on 32 vCPUs (AMD EPYC, Intel Xeon).", "PBEsol relaxation of the crystal, in VASP (8 atoms): 227 s on 32 vCPUs (AMD EPYC).", "PBEsol single point of the closed cell, in VASP (24 atoms): 154 s on 32 vCPUs (Intel Xeon).", "PBEsol single point of a slab, in VASP, 5 runs (24 to 48 atoms): 374 to 1,647 s each on 32 vCPUs (AMD EPYC, Intel Xeon).", "PBEsol single point of a partly opened cut, in VASP (24 atoms): 180 s on 32 vCPUs (Intel Xeon).", "RPBE relaxation of the crystal, in VASP (8 atoms): 196 s on 32 vCPUs (AMD EPYC).", "RPBE single point of the closed cell, in VASP (24 atoms): 222 s on 32 vCPUs (AMD EPYC).", "RPBE single point of a slab, in VASP, 5 runs (24 to 48 atoms): 250 to 1,287 s each on 32 vCPUs (AMD EPYC).", "RPBE single point of a partly opened cut, in VASP (24 atoms): 252 s on 32 vCPUs (Intel Xeon).", "r²SCAN+rVV10 single point of the closed cell, in VASP (24 atoms): 297 s on 32 vCPUs (Intel Xeon).", "r²SCAN+rVV10 single point of a slab, in VASP, 5 runs (24 to 48 atoms): 437 to 2,454 s each on 32 vCPUs (AMD EPYC).", "r²SCAN+rVV10 single point of a partly opened cut, in VASP (24 atoms): 654 s on 32 vCPUs (Intel Xeon).", "a search of faces in a wider cell on the learned potential PET-MAD, 6 runs (48 atoms): 459 to 1,511 s each on 16 vCPUs (AMD EPYC).", "r²SCAN phonons and stiffness of the unstrained crystal, in VASP (32 atoms): 8,382 s on 32 vCPUs (AMD EPYC)."]}